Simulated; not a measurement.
{"material": "amorphous C₅₈H₂₈Si₁₄ at 1.901 g/cm³", "family": "covalent amorphous films", "design": {"base": "C", "second": "H", "second_percent": 28, "third": "Si", "third_percent": 14, "fourth": null, "fourth_percent": 0, "packing": 74}, "nominal_atomic_percent": {"C": 58.0, "H": 28.0, "Si": 14.0}, "method": "One cell of this glass, which learned potentials quenched from the melt and DFT then relaxed. One cell's values scatter about the glass's. Springs hindered gas molecules from forming while it was hot, and where there is Si they also hinder any O from bonding to C or H. The density is an input. So fast a quench leaves far more dangling bonds than a real film has, and the composition may really crystallise or unmix. VASP then calculated the cells in r²SCAN+rVV10 at one k-point, without spin. A cell counts as relaxed if no force is over 0.15 eV/Å. A learned potential proposes how the ions follow a strain or a field, and directions in which it slides are pinned. That can leave one cell's modulus a fifth too high. The moduli are Voigt's averages, an upper bound. Neighbours are counted within 0.4 Å of the sum of their covalent radii but not across four-membered rings, and their means are over the atoms other than hydrogen. The mean bond length averages each kind of bond's median, and leaves out bonds to hydrogen. The formation energy is from the elements' crystals and molecules, whose runs had their own cutoff and k-meshes, with no correction. The electrons' responses are plain r²SCAN's. The spectrum is of independent electrons on a finer mesh, with the empty bands raised by HSE06's shift. The index is at 633 nm, from ε∞ in a finite field, with that spectrum's dispersion. A defect's absorption can pull a cell's index below √ε∞.", "check_against_measurements": {"summary": "Against measurements on deposited films, at their measured densities, this method's mean error, and its root-mean-square error in a change, were: Young's modulus 15% high and 31% (9 cases, and 4 with no value); index 31% high and 76% (10 cases, and 7 with no value); dielectric constant κ 4% low and 23% (13 cases, and 1 with no value). Over amorphous materials of all sorts, they were 1% high and 2% for 50 bond lengths, and 1% high and 13% for 53 coordination numbers. The index did no better than predicting no change. No formation energy or thermal conductivity was compared.", "properties": {"Young's modulus": {"bar": "missed, with an error in a change of 31%, against a bar of 22% and 143% for predicting no change", "least_change_taken_as_resolved": "37%"}, "dielectric constant κ": {"bar": "missed, with an error in a change of 23%, against a bar of 15% and 40% for predicting no change", "least_change_taken_as_resolved": "27%"}, "mean bond length": {"bar": "missed, with an error in a change of 2.7% among films, against a bar of 2% and 22% for predicting no change", "least_change_taken_as_resolved": "4%"}, "mean coordination number": {"bar": "missed, with an error in a change of 13% (15% among films), against a bar of 10% and 69% for predicting no change", "least_change_taken_as_resolved": "17%"}}, "failed": {"refractive index": "an error in a change of 76%, against a bar of 3.5% and 18% for predicting no change"}}, "atoms_in_the_cell": {"C": 70, "H": 34, "Si": 17}, "density_g_per_cm3": 1.901, "youngs_modulus_gpa": 100.654, "mean_coordination": 3.379, "mean_bond_length_angstrom": 1.665, "formation_energy_ev_per_atom": 0.287, "pressure_gpa": -0.673, "bulk_modulus_gpa": 75.246, "shear_modulus_gpa": 39.408, "hse06_gap_between_levels_at_gamma_ev": 0.44, "failures": ["It gave no response to a field. Its gap in r²SCAN is under 0.25 eV, which is too narrow for a finite field."], "structure_from_the_learned_potential": {"cubic_cell_side_angstrom": 10.571, "positions_angstrom": {"C": [[0.026, 10.532, 7.678], [7.531, 7.326, 2.075], [7.096, 8.614, 2.265], [9.553, 5.607, 10.229], [4.386, 2.382, 9.031], [6.076, 9.835, 5.766], [8.991, 1.736, 7.235], [8.118, 2.448, 6.319], [3.91, 6.269, 1.431], [6.275, 0.448, 0.966], [2.681, 6.441, 0.718], [5.229, 6.478, 1.029], [4.967, 0.321, 5.246], [10.507, 6.533, 5.487], [9.869, 0.713, 6.745], [9.193, 2.164, 8.642], [2.367, 9.688, 8.074], [3.402, 1.853, 1.079], [1.561, 10.038, 4.116], [10.203, 10.568, 9.061], [10.184, 8.03, 5.274], [1.538, 6.44, 1.551], [8.298, 4.381, 7.945], [0.666, 3.888, 9.978], [1.346, 4.314, 8.821], [3.515, 5.995, 2.85], [5.089, 2.699, 7.782], [8.685, 6.357, 9.37], [3.412, 4.499, 7.454], [5.711, 2.692, 3.014], [7.989, 9.599, 2.931], [1.437, 9.463, 10.315], [2.734, 10.052, 3.123], [3.613, 4.128, 4.569], [4.074, 4.693, 3.445], [5.206, 9.815, 9.51], [7.393, 1.857, 5.138], [9.613, 1.134, 9.631], [2.745, 9.49, 1.758], [3.879, 9.57, 10.141], [6.224, 10.027, 7.234], [7.94, 3.861, 6.587], [9.934, 8.255, 10.181], [7.672, 4.776, 5.578], [6.428, 5.191, 2.746], [1.539, 9.349, 1.099], [4.361, 3.287, 5.486], [0.064, 9.407, 9.85], [6.416, 6.287, 1.927], [0.153, 10.124, 3.555], [1.224, 9.82, 7.289], [1.398, 3.258, 0.41], [9.047, 7.044, 2.354], [9.392, 1.294, 0.597], [2.679, 2.783, 0.178], [8.852, 7.766, 9.415], [4.252, 3.452, 6.811], [5.445, 9.403, 8.132], [5.29, 4.179, 2.736], [2.581, 9.645, 9.484], [9.018, 3.56, 8.892], [5.514, 6.736, 10.166], [9.798, 4.283, 9.91], [1.996, 6.22, 2.9], [6.239, 10.429, 10.174], [2.644, 3.981, 8.602], [8.086, 5.719, 8.262], [3.274, 3.036, 9.469], [3.926, 9.413, 0.97], [9.286, 5.578, 2.856]], "H": [[6.052, 7.054, 4.842], [0.63, 9.25, 1.658], [7.168, 10.472, 9.609], [7.526, 6.351, 7.586], [2.626, 6.653, 10.229], [6.844, 0.287, 7.561], [9.298, 4.924, 1.97], [6.282, 7.496, 10.038], [3.413, 0.915, 0.506], [7.557, 5.805, 5.902], [5.909, 5.825, 9.705], [2.881, 7.073, 7.391], [4.776, 1.551, 9.585], [4.099, 5.28, 7.821], [4.155, 0.382, 5.978], [9.711, 5.842, 5.235], [8.355, 8.387, 8.676], [1.754, 0.413, 4.673], [5.971, 3.321, 8.025], [9.2, 2.364, 0.744], [3.256, 9.473, 7.498], [10.268, 5.443, 3.295], [5.516, 1.796, 7.35], [5.853, 3.02, 0.402], [0.923, 3.092, 1.368], [4.952, 4.21, 1.686], [0.807, 4.92, 8.099], [0.137, 6.381, 6.554], [4.861, 8.553, 7.796], [9.481, 8.339, 6.061], [2.744, 4.981, 6.755], [4.009, 6.775, 3.462], [4.622, 7.035, 9.622], [2.637, 4.452, 4.937]], "Si": [[7.897, 4.69, 3.75], [0.057, 1.129, 2.428], [7.998, 0.656, 1.759], [5.539, 9.58, 1.89], [5.308, 2.016, 1.352], [7.602, 10.506, 4.716], [7.615, 2.452, 3.304], [3.063, 7.463, 5.971], [5.526, 2.061, 4.774], [9.561, 8.62, 3.511], [1.589, 6.327, 4.629], [5.166, 8.194, 5.172], [1.291, 8.95, 5.632], [10.317, 6.852, 0.854], [9.783, 0.571, 4.834], [2.42, 1.353, 2.597], [4.422, 9.873, 3.812]]}}, "structure_relaxed_by_dft": {"cubic_cell_side_angstrom": 10.571, "positions_angstrom": {"C": [[0.006, 0.002, 7.682], [7.55, 7.336, 2.03], [7.092, 8.604, 2.26], [9.568, 5.626, 10.21], [4.342, 2.326, 9.056], [6.073, 9.804, 5.779], [8.93, 1.751, 7.236], [8.08, 2.443, 6.32], [3.951, 6.262, 1.374], [6.264, 0.428, 0.981], [2.695, 6.432, 0.671], [5.256, 6.462, 0.948], [4.981, 0.322, 5.241], [10.553, 6.508, 5.501], [9.807, 0.705, 6.752], [9.174, 2.208, 8.621], [2.352, 9.725, 8.085], [3.355, 1.89, 1.172], [1.587, 10.019, 4.154], [10.161, 0.029, 9.06], [10.189, 8.002, 5.305], [1.583, 6.445, 1.52], [8.292, 4.413, 7.917], [0.632, 3.855, 9.976], [1.296, 4.212, 8.776], [3.579, 6.018, 2.816], [5.066, 2.635, 7.81], [8.704, 6.389, 9.341], [3.392, 4.445, 7.459], [5.758, 2.704, 2.974], [7.985, 9.619, 2.933], [1.423, 9.543, 10.339], [2.741, 10.077, 3.15], [3.721, 4.207, 4.591], [4.139, 4.721, 3.426], [5.201, 9.788, 9.528], [7.425, 1.823, 5.093], [9.558, 1.161, 9.622], [2.727, 9.528, 1.787], [3.859, 9.573, 10.165], [6.201, 10.021, 7.245], [7.936, 3.879, 6.558], [9.948, 8.283, 10.164], [7.735, 4.784, 5.53], [6.458, 5.194, 2.681], [1.514, 9.425, 1.124], [4.442, 3.326, 5.493], [0.048, 9.449, 9.858], [6.451, 6.279, 1.848], [0.169, 10.117, 3.602], [1.222, 9.884, 7.297], [1.363, 3.279, 0.44], [9.072, 7.05, 2.336], [9.276, 1.333, 0.519], [2.644, 2.77, 0.217], [8.842, 7.793, 9.406], [4.287, 3.439, 6.826], [5.433, 9.381, 8.146], [5.318, 4.191, 2.681], [2.569, 9.705, 9.505], [9.014, 3.594, 8.871], [5.52, 6.689, 10.066], [9.773, 4.296, 9.902], [2.055, 6.25, 2.885], [6.23, 10.424, 10.177], [2.607, 3.905, 8.591], [8.084, 5.746, 8.239], [3.242, 3.015, 9.504], [3.905, 9.398, 0.996], [9.308, 5.584, 2.833]], "H": [[6.042, 7.007, 4.908], [0.6, 9.373, 1.691], [7.161, 10.489, 9.612], [7.501, 6.379, 7.573], [2.623, 6.625, 10.175], [6.78, 0.317, 7.563], [9.327, 4.921, 1.948], [6.317, 7.417, 9.911], [3.264, 0.893, 0.712], [7.77, 5.828, 5.844], [5.855, 5.751, 9.599], [2.882, 7.014, 7.408], [4.703, 1.471, 9.604], [4.028, 5.257, 7.855], [4.177, 0.419, 5.985], [9.774, 5.793, 5.251], [8.3, 8.43, 8.704], [1.767, 0.387, 4.736], [5.963, 3.213, 8.116], [9.13, 2.403, 0.72], [3.236, 9.449, 7.518], [10.285, 5.429, 3.283], [5.469, 1.721, 7.372], [5.788, 2.986, 0.327], [0.898, 3.167, 1.412], [4.946, 4.226, 1.637], [0.755, 4.781, 8.026], [0.221, 6.338, 6.562], [4.864, 8.518, 7.798], [9.471, 8.313, 6.085], [2.718, 4.911, 6.749], [4.093, 6.808, 3.394], [4.624, 7.03, 9.544], [2.754, 4.558, 4.97]], "Si": [[7.919, 4.678, 3.688], [0.068, 1.24, 2.687], [8.01, 0.654, 1.74], [5.531, 9.564, 1.906], [5.284, 1.998, 1.338], [7.578, 10.457, 4.707], [7.67, 2.447, 3.266], [3.06, 7.453, 5.994], [5.549, 2.062, 4.728], [9.567, 8.621, 3.53], [1.616, 6.307, 4.59], [5.156, 8.166, 5.198], [1.303, 8.953, 5.665], [10.361, 6.878, 0.838], [9.747, 0.522, 4.88], [2.544, 1.512, 2.868], [4.412, 9.839, 3.833]]}}, "run_times": ["melt and quenches on learned NEPs in LAMMPS, and an anneal on PET-MAD-S 1.6, 6 runs (121 to 122 atoms): 3,787 to 4,012 s each on 4 vCPUs (Intel Xeon).", "r²SCAN+rVV10 relaxation in VASP, 6 runs (121 to 122 atoms): 364 to 832 s each on 16 vCPUs (AMD EPYC, Intel Xeon).", "r²SCAN response to a field in VASP, with no result, 3 runs: 60 to 100 s each on 16 vCPUs (AMD EPYC).", "r²SCAN+rVV10 elastic constants in VASP, 6 runs (121 to 122 atoms): 551 to 1,011 s each on 16 vCPUs (AMD EPYC, Intel Xeon).", "HSE06 levels in VASP, 4 runs (121 to 122 atoms): 61 to 120 s each on 16 vCPUs (AMD EPYC, Intel Xeon).", "r²SCAN optical spectrum in VASP, 4 runs (121 to 122 atoms): 255 to 801 s each on 16 vCPUs (AMD EPYC, Intel Xeon).", "r²SCAN response to a field in VASP (121 atoms): 2,108 s on 16 vCPUs (AMD EPYC).", "a step, with no result: 7,237 s on 16 vCPUs (AMD EPYC).", "r²SCAN+rVV10 force constants in VASP (121 atoms): 781 s on 16 vCPUs (AMD EPYC)."]}